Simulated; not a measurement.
{"formula": "BaNi2Bi2", "space_group": "C2/m", "property": "band gap", "method": {"name": "HSE06, without phonons or spin–orbit coupling", "program": "dft", "known_error": "In our tests HSE06 closed several narrow gaps, of up to 0.3 eV, and an optical one of 0.75 eV. A zero can also be false where the real crystal has a lower symmetry."}, "caution": "The crystal's structure or ground state is in some doubt; see the notes after the results.", "structure": {"cell": {"a": 12.167, "b": 4.473, "c": 4.808, "beta": 109.42}, "sites": [["Ba", "2a", 0, 0, 0], ["Ni", "4i", 0.2467, 0, 0.8434], ["Bi", "4i", 0.3459, 0, 0.4107]], "relaxed_in": "r²SCAN", "starting_structure": "a guess, made by putting other elements into another crystal's structure, and relaxing or resizing it with learned potentials"}, "values": {"band_gap_eV": 0.0, "band_gap_with_spin_orbit_eV": null}, "ground_state": {"method": "r²SCAN", "program": "dft", "energy_above_hull_meV_per_atom": 104, "band_gap_eV": 0.0, "band_gap_with_spin_orbit_eV": 0.0, "magnetic_order": "none"}, "notes_on_the_results": {"notes": ["HSE06 with spin–orbit coupling wasn't run, since so plain a metal would have no gap with it either.", "The remaining notes are on the crystal's structure and ground state.", "Learned potentials relaxed some other structures of this formula and put them higher, and DFT didn't calculate them, so one may still be lower."]}, "run_times": {"this_property": ["HSE06 single point with band energies (5 atoms, 128 k-points, bands at 6 k-points): 19 s on 16 vCPUs (AMD EPYC)."]}}